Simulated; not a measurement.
{"formula": "CaAg3In3", "space_group": "Pmmn", "property": "electric field gradients and quadrupole couplings", "method": {"name": "r²SCAN", "program": "dft", "known_error": "In our tests on 74 crystals, 83 quadrupole couplings of various elements lay typically 10% from the measured ones, and within 25% four times in five, though small ones can be far off."}, "notes": ["The gradients are for atoms at rest. Vzz is the tensor's principal value of largest size. A coupling is the size of eQVzz/h, for the isotope's tabulated quadrupole moment Q (Stone, IAEA, INDC(NDS)-0833, 2021). A site's number counts its element's sites in the structure's order.", "Spin–orbit coupling is left out, which can move the gradients at and beside In. In our tests it moved some heavy elements' by next to nothing, and Bi's in Bi₂Se₃ by over half."], "caution": "Some of these results are doubtful; see the notes after them.", "structure": {"origin_choice": 2, "cell": {"a": 4.611, "b": 7.666, "c": 9.134}, "sites": [["Ca", "2a", 0.25, 0.25, 0.2437], ["Ag", "2b", 0.25, 0.75, 0.4539], ["Ag", "4e", 0.25, 0.0294, 0.9193], ["In", "2b", 0.25, 0.75, 0.1326], ["In", "4e", 0.25, 0.0519, 0.6196]], "relaxed_in": "r²SCAN", "starting_structure": "a guess, made by putting other elements into a structure that a learned potential had relaxed, and scaling its cell"}, "values": {"sites": {"Ca": {"Vzz_1e21_V_per_m2": -0.28, "asymmetry": 0.42, "isotope": "43Ca", "quadrupole_coupling_size_MHz": 0.277, "highest_NQR_line_MHz": 0.058}, "Ag1": {"Vzz_1e21_V_per_m2": 3.58, "asymmetry": 0.75}, "Ag2": {"Vzz_1e21_V_per_m2": 7.36, "asymmetry": 0.03}, "In1": {"Vzz_1e21_V_per_m2": 4.31, "asymmetry": 0.84, "Vzz_axis": "along c (towards a neighbouring Ag)", "isotope": "115In", "quadrupole_coupling_size_MHz": 80.5, "highest_NQR_line_MHz": 12.6}, "In2": {"Vzz_1e21_V_per_m2": -7.43, "asymmetry": 0.24, "Vzz_axis": "at 54° to its shortest bond (to Ag)", "isotope": "115In", "quadrupole_coupling_size_MHz": 139, "highest_NQR_line_MHz": 23.0}}}, "ground_state": {"method": "r²SCAN", "program": "dft", "energy_above_hull_meV_per_atom": 48, "magnetic_order": "none"}, "notes_on_the_results": {"notes": ["By Löwdin's projections, In1's p orbital along the axis of Vzz holds 0.77 electrons, and the two across it 0.83 each on average; In2's p orbital along the axis of Vzz holds 0.91 electrons, and the two across it 0.74 each on average. These counts move charge from anions to cations, so they compare only between sites with like neighbours, and to about 0.03 electron. In our tests an imbalance of under 0.2 electron followed the gradient poorly.", "At Ca, Ag1 and Ag2, a coarser mesh of k-points may change the gradient by up to a quarter, or by 0.04 × 10²¹ V/m² where it is small.", "Where the asymmetry is near 1, Vzz's sign and axis say little."]}, "run_times": {"this_property": ["r²SCAN single point with electric field gradients, 2 runs (14 atoms): 10 s (280 k-points) and 36 s (588 k-points) on 16 vCPUs.", "r²SCAN single point (14 atoms, 280 k-points): 15 s on 16 vCPUs (AMD EPYC).", "Together these used 16 vCPU-minutes."]}}